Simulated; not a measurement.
{"formula": "BaMg2PdAl", "space_group": "P4/mmm", "property": "magnetic ground state among collinear orders", "method": {"name": "r²SCAN", "program": "dft", "known_error": "On metals with no moment on V to Ni or in an f shell in our tests, it told rightly whether a magnet has a net moment or is an antiferromagnet in 4 of 7, gave moments to 7 of 18 that have no magnetic order, and made weak magnets' moments several times too large. Its competing phases and elements may have used any of our builds. Put on one zero, their energies agreed within 0.13 meV per atom in nine of ten, but about one magnetic run in fifty ended in another state."}, "notes": ["The moments are spins alone, and a site's is that within a sphere whose radius is about 0.4 of its atom's shortest bond.", "The polarisation is averaged over about 0.1 eV.", "r²SCAN can give a metal moments that are too large, or that the real one lacks, and can choose the wrong order."], "caution": "Some of these results are doubtful; see the notes after them.", "structure": {"cell": {"a": 5.13, "c": 4.894}, "sites": [["Ba", "1a", 0, 0, 0], ["Mg", "2e", 0, 0.5, 0.5], ["Pd", "1d", 0.5, 0.5, 0.5], ["Al", "1c", 0.5, 0.5, 0]], "relaxed_in": "r²SCAN", "starting_structure": "a calculated one from the Alexandria database"}, "values": {"magnetic_order": "ferromagnetic", "kind_of_order_is_decided_in_this_method": true, "net_moment_μB_per_formula_unit": 0.9, "magnetisation_T": 0.082, "site_moments_μB": {"Ba": 0.18, "Pd": 0.1}, "spin_polarisation_at_fermi_level_percent": 18, "list_of_orders": [{"order": "parallel spins", "energy_meV_per_magnetic_atom": 0}, {"order": "spins opposed in 1/4 of the Ba–Ba pairs at 5.13 Å", "energy_meV_per_magnetic_atom": 24}, {"order": "no moments", "energy_meV_per_magnetic_atom": 56}]}, "ground_state": {"method": "r²SCAN", "program": "dft", "energy_above_hull_meV_per_atom": 68}, "notes_on_the_results": {"notes": ["By their coarse meshes of k-points, the list's energies can be several meV off.", "This is the lowest state found from eight collinear starts. The list's distances and energies, per Pd, are from rougher runs with fewer k-points, on the structure relaxed from parallel spins. With the full k-points, and relaxed only where that promised a gain, the best other state lies 20 meV per Pd higher. Most of the moment lies outside the spheres of the atoms that count as magnetic, so these energies aren't couplings between those atoms' spins. The best other state turns over less often than the simplest orders do, as with two layers up and two down, or unevenly, as with one spin in four. None of those simplest orders was found below the state without moments. Against parallel spins, that lies at +68 meV per Pd with the full k-points."]}}